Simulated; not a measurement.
{"formula": "CaVF7", "space_group": "P2_1/m", "property": "spin–orbit splittings at the band edges", "method": {"name": "r²SCAN with spin–orbit coupling", "program": "dft", "known_error": "In our tests on 11 semiconductors with no atom heavier than tellurium, r²SCAN's split-off energies were typically 5% under the measured ones (in Carrier and Wei, arXiv:cond-mat/0403409), while its gaps are usually too narrow, and its spin splittings have had only one test against measurement (Sakano et al., arXiv:1205.3005)."}, "notes": ["The bands, and so the gap, were made self-consistent with spin–orbit coupling, with no atom moved.", "The crystal has an inversion, which with time reversal keeps every level twofold, so no band's spins are split.", "The remaining notes are on the crystal's structure and ground state.", "The gap of a halide in r²SCAN is typically 25 to 35% too narrow, by our tests."], "caution": "The crystal's structure or ground state is in some doubt; see the notes after the results.", "values": {"r²SCAN_gap_without_the_coupling_eV": 2.85, "r²SCAN_gap_with_the_coupling_eV": 2.85, "valence_top_at": "Γ", "conduction_bottom_at": "Γ", "valence_spin_splitting_meV": 0, "valence_spin_splitting_coefficient_α_eV_Å": 0, "conduction_spin_splitting_meV": 0, "conduction_spin_splitting_coefficient_α_eV_Å": 0}, "structure": {"cell": {"a": 4.928, "b": 6.145, "c": 7.594, "beta": 109.79}, "sites": [["Ca", "2e", 0.0644, 0.25, 0.3538], ["V", "2e", 0.5268, 0.25, 0.7898], ["F", "2e", 0.2932, 0.25, 0.9162], ["F", "2e", 0.5579, 0.25, 0.5497], ["F", "2e", 0.7847, 0.25, 0.0336], ["F", "4f", 0.214, 0.0518, 0.6427], ["F", "4f", 0.2824, 0.5004, 0.2018]], "relaxed_in": "r²SCAN", "starting_structure": "a guess, made by putting other elements into a known structure and scaling its cell"}, "ground_state": {"method": "r²SCAN", "program": "dft", "energy_above_hull_meV_per_atom": 83, "magnetic_order": "none"}, "notes_on_the_results": {"notes": ["Without the coupling, neither edge is a threefold level that lies clear of the other bands, so no split-off energy is given.", "The remaining notes are on the crystal's structure and ground state.", "The crystal's relaxation moved far from the starting structure."]}, "run_times": {"this_property": ["r²SCAN+SOC single point with band energies (18 atoms, 54 k-points, with a search for the band edges over many further k-points): 10 s on 16 vCPUs (AMD EPYC)."]}}